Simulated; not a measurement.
{"material": "amorphous SiO₂/largely crystalline HfO₂ with an oxide layer of 75% Ge and 25% Zr", "family": "dipole layers between amorphous silica and largely crystalline hafnia", "design": {"dopant": "Zr", "codopant": "Ge", "share": 75}, "added_cations_1e14_per_cm2": {"Ge": 5.44, "Zr": 1.81}, "method": "Learned potentials made this structure. NEP89 quenched the two films, and PET-MAD relaxed them, and then, with every mass set to 25 u, melted the middle of the stack at 5000 K, held it at 3200 K for 4.5 ps, cooled it to 1400 K in 9 ps and then to 100 K, and relaxed it. r²SCAN at 500 eV (PAW, Γ point, dipole correction) then relaxed it for up to 12 steps, towards 0.12 eV/Å. Atoms tagged 0 stayed where the potentials put them, and those tagged 2 moved as one body. The undoped stacks' and crystalline oxides' values were calculated beforehand in the DFT code, with the same PAW files. A threshold shift is the vacuum step of a blank, which is the same stack with a layer of HfO₂, less this stack's.", "check_against_measurements": "This method missed its check: for six elements, differences between mean shifts were 0.32 V off, where 0.25 was allowed and predicting no change gives 0.44. That supports a large change's direction, and not its size. The other quantities are unchecked. No measured shift was compared for Ge. No measured shift was compared for Zr.", "limits": "There is no silicon channel, gate metal or fixed charge, and the layer was put at the interface by hand. The potentials have no explicit long-range electrostatics. PET-MAD's energies favour large dipoles more than r²SCAN's do, so it probably exaggerates differences between layers. The slab's free faces can set its gap. The melt's height is fixed by an assumed volume for each oxide, which the added thickness mostly repeats.", "note": "This is one small glass. Its step scatters from glass to glass by 0.6 to 1.2 V, depending on the layer, so only the mean of many is a prediction. A state's shares are as the DFT code divides it among the atoms, and another division would give other shares.", "zero_of_the_shifts": "The blank only adds HfO₂ to HfO₂, which should shift nothing, yet its vacuum step lies 0.26 ± 0.05 V from that of the stack with no layer, for an unknown cause. So the zero of these shifts is unsure by about that much, and those from the blank were mostly more negative than the measured ones. This layer's mean shift is negative from the blank and positive from the stack with no layer, so the calculation doesn't show which way it moves a threshold.", "threshold_shift_of_all_cells_V": {"mean": -0.076, "standard_error": 0.07, "cells": 124, "mean_from_the_stack_with_no_layer": 0.179}, "r2SCAN": {"vacuum_step_hafnia_less_silica_eV": -2.649, "slab_gap_eV": 3.73, "highest_filled_state_shares": {"O": 0.94, "Si": 0.0, "Hf": 0.03, "Ge": 0.02, "Zr": 0.0}, "lowest_empty_state_shares": {"O": 0.38, "Si": 0.0, "Hf": 0.62, "Ge": 0.0, "Zr": 0.0}, "threshold_shift_V": 1.698, "largest_force_left_eV_per_angstrom": 0.118, "dopants": {"Ge": {"effective_coordination_number": 3.95, "oxygen_bond_angstrom": 1.756, "share_of_its_oxygens_on_Si": 0.38, "share_of_its_oxygens_on_Hf": 0.43}, "Zr": {"effective_coordination_number": 4.58, "oxygen_bond_angstrom": 2.046, "share_of_its_oxygens_on_Si": 0.45, "share_of_its_oxygens_on_Hf": 0.45}}, "Si_O_Si_bridges": 41, "oxygens_on_one_Si": 14, "O_O_bonds": 0}, "structure_from_the_learned_potentials": {"cell_angstrom": [10.5, 10.5, 29.0], "elements": "O O O O Si O O Si O O O Si O O Si O O Si O O O O O O O O O O Si O Si O Si O O Si O Si O O O O Si O Si O O Si O O Si Si Si O O Si O O O O O Si Si O Si Si O Si Si Si O O O O O O O O O O Hf Hf Hf Hf Hf O Hf O O Hf Hf O O O O O O O O Hf O O O Hf Hf O Hf O O Hf Hf O Hf O O Hf O O O O O O Hf O O Hf Hf Hf O O Hf Hf Hf O Hf O O O O O O O O O O O Ge Ge Ge O O O O Zr Ge Ge O O O Zr O O O O O O O Ge", "tags": "010000101011000010001100101101100111011101101010101010001111111000110110212121212221211122121222221122121221111222212111122112112111222211111221111111111111111111111111", "positions_angstrom": [[1.927, 1.31, 7.59], [1.97, 6.784, 15.931], [3.949, 4.829, 5.819], [0.362, 1.265, 5.469], [1.901, 1.433, 5.957], [4.692, 8.739, 5.335], [7.291, 8.183, 15.057], [2.369, 4.428, 5.949], [1.153, 0.935, 11.942], [0.579, 6.617, 7.392], [0.994, 6.629, 11.659], [7.372, 5.952, 10.678], [9.398, 4.539, 7.17], [5.057, 4.369, 8.019], [8.849, 8.543, 6.014], [2.846, 0.21, 5.442], [2.075, 8.072, 13.676], [0.757, 1.27, 8.706], [10.086, 7.746, 5.293], [2.122, 8.178, 5.814], [2.63, 9.41, 16.016], [8.871, 5.881, 11.337], [7.41, 8.107, 5.382], [7.438, 3.297, 8.395], [6.604, 4.59, 10.352], [5.612, 6.641, 6.628], [4.829, 7.988, 9.571], [3.649, 6.96, 11.769], [5.364, 5.053, 6.588], [10.108, 3.108, 11.958], [3.43, 3.408, 13.279], [6.166, 9.104, 7.453], [8.04, 3.655, 6.918], [2.341, 3.254, 12.068], [0.131, 5.248, 9.512], [8.508, 8.129, 9.188], [9.86, 1.13, 7.902], [2.002, 0.006, 10.918], [5.047, 2.622, 9.769], [0.893, 2.473, 9.814], [2.357, 2.89, 5.395], [7.77, 9.293, 10.142], [7.105, 9.752, 14.673], [6.804, 4.389, 6.107], [1.012, 2.498, 11.472], [1.598, 4.3, 7.404], [3.451, 0.769, 10.83], [5.981, 8.136, 6.145], [6.216, 1.013, 11.406], [1.528, 5.65, 5.194], [4.953, 1.15, 10.375], [9.491, 1.085, 6.314], [6.043, 3.705, 9.135], [8.904, 10.156, 5.863], [3.611, 9.394, 7.641], [0.962, 7.053, 5.875], [3.516, 2.098, 14.28], [2.176, 8.982, 11.302], [9.921, 7.814, 9.934], [1.136, 10.44, 9.545], [7.581, 6.788, 9.288], [2.713, 8.019, 15.162], [4.985, 7.653, 11.174], [8.875, 8.168, 7.588], [4.966, 9.235, 8.532], [0.256, 5.11, 7.908], [6.29, 6.768, 11.562], [10.268, 6.387, 10.629], [3.306, 9.262, 6.041], [2.198, 7.614, 12.133], [5.322, 0.121, 9.206], [8.444, 2.309, 6.094], [2.54, 6.494, 23.744], [2.595, 0.44, 19.957], [2.536, 1.244, 23.747], [5.607, 10.244, 15.091], [6.037, 8.934, 23.803], [3.827, 3.196, 19.061], [4.285, 1.284, 21.793], [0.109, 4.822, 14.001], [9.538, 5.122, 22.272], [4.288, 2.537, 23.377], [0.789, 7.786, 23.374], [6.025, 9.113, 18.519], [7.786, 7.786, 23.374], [7.73, 4.92, 18.262], [0.669, 6.646, 19.628], [9.564, 0.066, 20.177], [7.787, 1.286, 21.792], [0.788, 2.536, 23.375], [9.575, 3.985, 18.278], [2.538, 8.934, 23.806], [2.764, 1.47, 17.132], [0.789, 4.008, 21.986], [0.784, 1.285, 21.791], [2.538, 3.685, 23.804], [9.536, 6.49, 23.745], [7.785, 6.536, 21.79], [0.221, 5.706, 17.982], [2.578, 9.816, 17.949], [6.036, 6.493, 23.744], [9.538, 3.682, 23.798], [2.522, 5.821, 20.054], [2.54, 10.372, 22.278], [0.636, 1.406, 19.737], [6.037, 1.244, 23.747], [6.038, 5.123, 22.274], [6.04, 0.014, 20.149], [9.522, 5.3, 20.17], [7.748, 6.482, 19.619], [4.472, 1.38, 19.671], [7.787, 9.259, 21.987], [6.038, 10.373, 22.277], [9.538, 8.93, 23.798], [6.038, 3.684, 23.801], [7.826, 1.252, 19.566], [4.286, 6.534, 21.788], [7.28, 7.554, 17.745], [9.345, 7.784, 19.636], [5.091, 2.879, 16.836], [5.947, 5.254, 20.11], [4.287, 4.007, 21.987], [4.287, 7.785, 23.374], [7.82, 10.158, 18.323], [6.227, 2.503, 19.609], [7.788, 2.537, 23.375], [9.774, 9.289, 18.369], [5.908, 3.994, 18.241], [4.288, 9.257, 21.988], [3.133, 4.734, 14.143], [0.504, 5.307, 15.871], [4.347, 6.576, 19.605], [9.539, 10.372, 22.275], [0.792, 9.259, 21.988], [2.538, 5.122, 22.274], [7.787, 4.009, 21.986], [6.12, 7.782, 19.971], [6.531, 2.266, 14.83], [1.164, 3.136, 18.892], [1.25, 8.421, 18.792], [9.385, 2.524, 19.711], [9.538, 1.24, 23.747], [0.787, 6.533, 21.79], [4.006, 8.318, 18.58], [0.644, 0.278, 18.085], [4.677, 0.17, 17.981], [6.853, 9.887, 11.572], [8.077, 1.878, 15.714], [8.316, 7.438, 16.24], [5.832, 4.972, 15.128], [2.458, 4.4, 16.684], [7.629, 9.902, 13.124], [9.026, 5.941, 15.858], [4.018, 5.572, 15.738], [6.289, 3.808, 13.916], [9.43, 3.7, 13.452], [9.273, 2.33, 14.546], [4.718, 5.611, 17.836], [10.38, 3.562, 16.589], [4.512, 1.31, 15.764], [9.667, 8.482, 16.623], [5.314, 9.078, 11.864], [8.009, 2.388, 17.436], [8.112, 0.139, 15.62], [4.234, 7.464, 15.162], [7.778, 4.228, 13.13], [4.996, 3.549, 12.752], [2.55, 3.101, 17.784]]}, "structure_after_r2SCAN": {"cell_angstrom": [10.5, 10.5, 29.0], "elements": "O O O O Si O O Si O O O Si O O Si O O Si O O O O O O O O O O Si O Si O Si O O Si O Si O O O O Si O Si O O Si O O Si Si Si O O Si O O O O O Si Si O Si Si O Si Si Si O O O O O O O O O O Hf Hf Hf Hf Hf O Hf O O Hf Hf O O O O O O O O Hf O O O Hf Hf O Hf O O Hf Hf O Hf O O Hf O O O O O O Hf O O Hf Hf Hf O O Hf Hf Hf O Hf O O O O O O O O O O O Ge Ge Ge O O O O Zr Ge Ge O O O Zr O O O O O O O Ge", "tags": "010000101011000010001100101101100111011101101010101010001111111000110110212121212221211122121222221122121221111222212111122112112111222211111221111111111111111111111111", "positions_angstrom": [[1.927, 1.31, 7.59], [1.699, 6.549, 15.816], [3.949, 4.829, 5.819], [0.362, 1.265, 5.469], [1.901, 1.433, 5.957], [4.692, 8.739, 5.335], [7.01, 7.949, 14.969], [2.369, 4.428, 5.949], [1.046, 0.834, 11.91], [0.579, 6.617, 7.392], [0.962, 6.572, 11.624], [7.339, 5.931, 10.666], [9.398, 4.539, 7.17], [5.057, 4.369, 8.019], [8.849, 8.543, 6.014], [2.846, 0.21, 5.442], [2.029, 7.936, 13.615], [0.757, 1.27, 8.706], [10.086, 7.746, 5.293], [2.122, 8.178, 5.814], [2.407, 9.169, 15.972], [8.828, 5.82, 11.342], [7.41, 8.107, 5.382], [7.438, 3.297, 8.395], [6.547, 4.58, 10.357], [5.612, 6.641, 6.628], [4.824, 7.948, 9.525], [3.625, 6.891, 11.703], [5.364, 5.053, 6.588], [9.819, 2.84, 11.88], [3.172, 3.257, 13.231], [6.166, 9.104, 7.453], [8.04, 3.655, 6.918], [2.06, 3.206, 12.056], [0.098, 5.219, 9.508], [8.482, 8.107, 9.176], [9.86, 1.13, 7.902], [1.992, -0.026, 10.907], [5.047, 2.589, 9.749], [0.792, 2.455, 9.808], [2.357, 2.89, 5.395], [7.732, 9.27, 10.119], [6.839, 9.524, 14.596], [6.804, 4.389, 6.107], [0.799, 2.382, 11.448], [1.598, 4.3, 7.404], [3.417, 0.793, 10.886], [5.981, 8.136, 6.145], [6.188, 0.986, 11.442], [1.528, 5.65, 5.194], [4.926, 1.147, 10.408], [9.491, 1.085, 6.314], [6.034, 3.688, 9.124], [8.904, 10.156, 5.863], [3.611, 9.394, 7.641], [0.962, 7.053, 5.875], [3.224, 1.921, 14.197], [2.186, 8.951, 11.295], [9.877, 7.78, 9.948], [1.168, 10.425, 9.514], [7.571, 6.753, 9.272], [2.523, 7.777, 15.13], [4.952, 7.618, 11.124], [8.875, 8.168, 7.588], [4.966, 9.235, 8.532], [0.256, 5.11, 7.908], [6.277, 6.777, 11.545], [10.217, 6.344, 10.621], [3.306, 9.262, 6.041], [2.177, 7.545, 12.061], [5.301, 0.086, 9.268], [8.444, 2.309, 6.094], [2.29, 6.132, 23.647], [2.338, 0.097, 19.873], [2.286, 0.883, 23.65], [5.314, 9.992, 14.946], [5.787, 8.572, 23.706], [3.58, 2.878, 19.015], [4.035, 0.922, 21.696], [-0.121, 4.516, 13.911], [9.288, 4.761, 22.176], [4.038, 2.175, 23.28], [0.539, 7.424, 23.277], [5.76, 8.774, 18.421], [7.536, 7.425, 23.277], [7.5, 4.634, 18.154], [0.422, 6.304, 19.526], [9.324, -0.277, 20.093], [7.537, 0.925, 21.695], [0.538, 2.174, 23.278], [9.324, 3.661, 18.169], [2.288, 8.572, 23.709], [2.507, 1.172, 17.082], [0.539, 3.646, 21.889], [0.534, 0.923, 21.694], [2.288, 3.324, 23.707], [9.286, 6.129, 23.648], [7.535, 6.174, 21.693], [-0.053, 5.405, 17.874], [2.322, 9.485, 17.901], [5.786, 6.131, 23.648], [9.288, 3.32, 23.701], [2.274, 5.482, 19.961], [2.29, 10.011, 22.181], [0.382, 1.072, 19.634], [5.787, 0.882, 23.65], [5.788, 4.761, 22.177], [5.77, -0.337, 20.064], [9.278, 4.949, 20.077], [7.502, 6.156, 19.514], [4.213, 1.05, 19.565], [7.537, 8.898, 21.89], [5.788, 10.011, 22.18], [9.288, 8.569, 23.701], [5.788, 3.323, 23.704], [7.563, 0.906, 19.496], [4.036, 6.172, 21.691], [7.045, 7.246, 17.639], [9.101, 7.446, 19.556], [4.775, 2.573, 16.757], [5.72, 4.898, 20.027], [4.037, 3.645, 21.89], [4.037, 7.423, 23.278], [7.564, 9.832, 18.259], [5.974, 2.15, 19.516], [7.538, 2.175, 23.278], [9.514, 8.949, 18.28], [5.716, 3.63, 18.132], [4.038, 8.896, 21.891], [2.9, 4.565, 14.123], [0.272, 5.028, 15.766], [4.108, 6.22, 19.514], [9.289, 10.01, 22.178], [0.542, 8.897, 21.891], [2.288, 4.76, 22.177], [7.537, 3.647, 21.889], [5.872, 7.439, 19.87], [6.216, 2.025, 14.712], [0.907, 2.814, 18.807], [0.988, 8.074, 18.695], [9.124, 2.164, 19.572], [9.288, 0.878, 23.65], [0.537, 6.172, 21.693], [3.744, 7.975, 18.526], [0.384, -0.064, 18.004], [4.427, -0.166, 17.902], [6.789, 9.838, 11.532], [7.748, 1.646, 15.608], [8.055, 7.165, 16.106], [5.603, 4.707, 15.098], [2.207, 4.145, 16.655], [7.501, 9.734, 13.113], [8.799, 5.686, 15.719], [3.802, 5.317, 15.731], [6.029, 3.594, 13.83], [9.15, 3.446, 13.366], [8.956, 2.066, 14.445], [4.522, 5.27, 17.777], [10.114, 3.277, 16.476], [4.197, 1.034, 15.631], [9.397, 8.214, 16.511], [5.228, 9.057, 11.808], [7.646, 2.166, 17.33], [7.773, -0.092, 15.622], [4.041, 7.225, 15.266], [7.521, 4.046, 13.065], [4.726, 3.374, 12.675], [2.321, 2.812, 17.721]]}, "run_times": ["melt and quench of 2 cells with the learned potential PET-MAD, 64 runs (168 atoms): 2,061 to 5,232 s each on 4 vCPUs (AMD EPYC, Intel Xeon).", "r²SCAN relaxation, 128 runs (168 atoms): 105 to 713 s each on 16 vCPUs (AMD EPYC, Intel Xeon).", "HSE06 single point, 3 runs (168 atoms): 410 to 518 s each on 16 vCPUs (AMD EPYC)."]}